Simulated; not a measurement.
{"formula": "Ta5Co4P4", "space_group": "I4/m", "property": "altermagnetism and spin splitting", "method": {"name": "r²SCAN", "program": "dft", "known_error": "Its classing of a given order agreed with a second analysis for all 137 antiferromagnets in our tests, so it is as sure as the calculated order and structure."}, "notes": ["The values leave out spin–orbit coupling.", "The remaining notes are on the crystal's structure and ground state.", "r²SCAN puts the magnetic metals Cr, Fe and Co too low in energy beside many of their compounds, so one that has been made can seem unstable, most of all where that element is among its competing phases.", "r²SCAN can give a metal moments that are too large, or that the real one lacks, and can choose the wrong order."], "values": {"is_altermagnet": false, "largest_spin_moment_within_a_sphere_μB": 0.85}, "structure": {"cell": {"a": 9.855, "c": 3.496}, "sites": [["Ta", "2a", 0, 0, 0], ["Ta", "8h", 0.3035, 0.3686, 0], ["Co", "8h", 0.1106, 0.5811, 0], ["P", "8h", 0.0543, 0.2616, 0]], "relaxed_in": "r²SCAN", "starting_structure": "a guess, made by putting other elements into another crystal's structure, and relaxing or resizing it with learned potentials"}, "ground_state": {"method": "r²SCAN", "program": "dft", "energy_above_hull_meV_per_atom": 18, "magnetic_order": "antiferromagnetic"}, "notes_on_the_results": {"notes": ["In the calculated order, spins are parallel out to 4.42 Å, and opposed in all of the Co–Co pairs at 4.66 Å and in all at 5.54 Å. The real crystal's pattern can be another.", "It isn't an altermagnet, since a translation takes one spin's atoms to the other's, which makes the two spins' bands the same at every k-point. None of the orders that were searched is one."]}}